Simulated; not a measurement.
{"formula": "SnP2O7", "space_group": "P-1", "property": "electric field gradients and quadrupole couplings", "method": {"name": "r²SCAN", "program": "dft", "known_error": "In our tests on 74 crystals, 83 quadrupole couplings of various elements lay typically 10% from the measured ones, and within 25% four times in five, though small ones can be far off."}, "notes": ["The gradients are for atoms at rest. Vzz is the tensor's principal value of largest size. A coupling is the size of eQVzz/h, for the isotope's tabulated quadrupole moment Q (Stone, IAEA, INDC(NDS)-0833, 2021). A site's number counts its element's sites in the structure's order.", "Spin–orbit coupling is left out, which can move the gradients at and beside Sn. In our tests it moved some heavy elements' by next to nothing, and Bi's in Bi₂Se₃ by over half.", "The remaining notes are on the crystal's structure and ground state.", "The gap in r²SCAN is typically 20 to 30% too narrow, by our tests."], "values": {"sites": {"Sn": {"Vzz_1e21_V_per_m2": -1.76, "asymmetry": 0.34}, "P1": {"Vzz_1e21_V_per_m2": 4.13, "asymmetry": 0.12}, "P2": {"Vzz_1e21_V_per_m2": 3.83, "asymmetry": 0.04}, "O1": {"Vzz_1e21_V_per_m2": 11.1, "asymmetry": 0.41, "Vzz_axis": "at 17° to its shortest bond (to P)", "isotope": "17O", "quadrupole_coupling_size_MHz": 6.87, "highest_NQR_line_MHz": 2.0}, "O2": {"Vzz_1e21_V_per_m2": 11.8, "asymmetry": 0.24, "Vzz_axis": "at 12° to its shortest bond (to P)", "isotope": "17O", "quadrupole_coupling_size_MHz": 7.32, "highest_NQR_line_MHz": 2.17}, "O3": {"Vzz_1e21_V_per_m2": 11.3, "asymmetry": 0.32, "Vzz_axis": "at 16° to its shortest bond (to P)", "isotope": "17O", "quadrupole_coupling_size_MHz": 6.98, "highest_NQR_line_MHz": 2.05}, "O4": {"Vzz_1e21_V_per_m2": 14.2, "asymmetry": 0.33, "Vzz_axis": "at 21° to its shortest bond (to P)", "isotope": "17O", "quadrupole_coupling_size_MHz": 8.82, "highest_NQR_line_MHz": 2.59}, "O5": {"Vzz_1e21_V_per_m2": 12.6, "asymmetry": 0.1, "Vzz_axis": "towards a neighbouring P", "isotope": "17O", "quadrupole_coupling_size_MHz": 7.83, "highest_NQR_line_MHz": 2.34}, "O6": {"Vzz_1e21_V_per_m2": 11.6, "asymmetry": 0.34, "Vzz_axis": "at 16° to its shortest bond (to P)", "isotope": "17O", "quadrupole_coupling_size_MHz": 7.19, "highest_NQR_line_MHz": 2.11}, "O7": {"Vzz_1e21_V_per_m2": 11.5, "asymmetry": 0.34, "Vzz_axis": "at 15° to its shortest bond (to P)", "isotope": "17O", "quadrupole_coupling_size_MHz": 7.13, "highest_NQR_line_MHz": 2.09}}}, "structure": {"cell": {"a": 5.116, "b": 6.764, "c": 8.415, "alpha": 68.66, "beta": 88.81, "gamma": 88.8}, "sites": [["Sn", "2i", 0.2419, 0.2104, 0.2312], ["P", "2i", 0.2474, 0.1161, 0.6636], ["P", "2i", 0.2768, 0.4512, 0.8127], ["O", "2i", 0.0356, 0.9407, 0.2842], ["O", "2i", 0.0958, 0.6414, 0.7396], ["O", "2i", 0.1765, 0.2867, 0.9781], ["O", "2i", 0.2857, 0.344, 0.6733], ["O", "2i", 0.3099, 0.1494, 0.4804], ["O", "2i", 0.4372, 0.9623, 0.7866], ["O", "2i", 0.4439, 0.4843, 0.1746]], "relaxed_in": "r²SCAN", "starting_structure": "a calculated one from the Materials Project"}, "ground_state": {"method": "r²SCAN", "program": "dft", "energy_above_hull_meV_per_atom": 0, "magnetic_order": "none"}, "notes_on_the_results": {"notes": ["By Löwdin's projections, O2's p orbital along the axis of Vzz holds 1.52 electrons, and the two across it 1.81 each on average; O4's p orbital along the axis of Vzz holds 1.47 electrons, and the two across it 1.81 each on average; O5's p orbital along the axis of Vzz holds 1.52 electrons, and the two across it 1.82 each on average. These counts move charge from anions to cations, so they compare only between sites with like neighbours, and to about 0.03 electron. In our tests such counts followed large changes of a gradient, but not always those of about 10%."]}, "run_times": {"this_property": ["r²SCAN single point with electric field gradients (20 atoms, 144 k-points): 9 s on 16 vCPUs (AMD EPYC).", "r²SCAN single point (20 atoms, 144 k-points): 13 s on 16 vCPUs (AMD EPYC).", "Together these used 5.9 vCPU-minutes."]}}